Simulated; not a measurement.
{"material": "amorphous Hf₀.₇Ga₀.₃O₁.₈₅ on InGaP₂", "family": "amorphous insulators on silicon, germanium and other cubic channels", "design": {"channel": "InGaP2", "host": "Hf", "guest": "Ga", "share": 0.3, "nitrogen": 0}, "what": "one periodic stack of amorphous Hf₀.₇Ga₀.₃O₁.₈₅ and InGaP₂(001), with two interfaces", "formula": "Ga38Hf33In24O99P40", "method": "A stack is periodic, with two abrupt interfaces on InGaP₂(001), and has no native oxide, interlayer, hydrogen or fixed charge. Both of the channel's faces end in Ga and In. The insulator has just enough extra anions to take the electrons of the faces' cut bonds. The channel is an unstrained, ordered cell of eight atoms, and not a random alloy. The insulator was melted and quenched between the faces by the learned potential PET-MAD, with every mass set to 25 u, under restraints that keep the channel whole, its back bonds free of anions, the anions apart and the film unpolarised. Then r²SCAN relaxed it for up to about eight steps at one k-point, with the channel's inner planes held, and lined up the two sides by the potentials at their atoms. The insulator's edges are medians over 6 cells of the glass alone, which PET-MAD quenched and r²SCAN relaxed. They are from PBE0 with 1/ε∞ of exact exchange, in one snapshot of PET-MAD's zero-point and 300 K vibrations. The channel's edges are HSE06's at r²SCAN's lattice, with the valence edge raised as spin–orbit coupling raises r²SCAN's. The code is our DFT code, but for the channel's lattice and spin–orbit shift and the glass's ε∞, which are VASP's.", "check_against_measurements": {"summary": "This method failed its check, against internal photoemission from one group on 12 channels and photoemission from seven groups on silicon. Between channels, a change in the insulator's conduction edge over the channel's valence edge was 0.68 eV off (root mean square), where 0.5 was allowed and predicting no change gives 0.70. A change of insulator was 0.69 eV off for electrons, against 0.64, and 0.87 for holes, against 0.92. Without silica, both were about twice as far off as predicting no change. Against internal photoemission, the conduction edges of insulators other than silica lay 0.5 eV too low on silicon, on average, and 0.5 eV too high on germanium. Barriers for holes were 0.7 eV too high on average, and Al₂O₃'s and HfO₂'s on silicon 0.9 to 2.3 eV too high. Nine of the alloy channels weren't compared, SiGe among them. The channel's gap, which the barrier for electrons subtracts, is unchecked, as are the density, the permittivity and the bonds.", "properties": {}}, "caveats": ["The potential feels no long-range field, and it sets where the ions near the interface end up, and so the interface's dipole. Melting eight pairs again in r²SCAN moved their mean barriers by up to 0.7 eV, and the standard errors leave that out.", "A stack has a gap if r²SCAN gives it over 0.3 eV at its one k-point. The others are averaged in, and the mean is unsound if they are the majority.", "By our own rule, a cell is partly crystallised if its cations' strongest Bragg peak is over half a perfect crystal's. Glassy ones have 0.15 to 0.4 of it, and some lie between.", "The hybrid's gaps of these glasses can miss those of real films by about 2 eV either way. Silica's is 9.9 eV against a measured 8.9 (Afanas'ev and Stesmans, 2000)."], "this_stack": {"electron_barrier_ev": 1.731, "hole_barrier_ev": 2.495, "r2scan_gap_at_one_k_point_ev": 2.087}, "mean_of_all_stacks": {"electron_barrier_ev": 1.644, "hole_barrier_ev": 2.582, "percent_with_a_gap": 100.0}, "partly_crystallised": false, "strongest_bragg_peak_of_the_cations": 0.325, "mean_atom_of_the_channel_faces": {"bonds_to_insulator_anions": 2.188, "bonds_to_insulator_cations": 0.188, "bonds_along_the_face": 0.0, "share_with_under_four_bonds": 0.0}, "largest_force_left_ev_angstrom": 0.035, "quench_ps": 13.8, "structure_from_learned_potential": {"lattice_angstrom": [[11.355, 0.0, 0.0], [0.0, 11.355, 0.0], [0.0, 0.0, 30.927]], "sites_fractional": [["Ga", 0.9908, 0.0157, 0.4492], ["In", 0.2377, 0.2314, 0.4643], ["Ga", 0.9814, 0.4935, 0.4589], ["In", 0.2742, 0.7753, 0.4685], ["Ga", 0.5007, 0.9805, 0.4561], ["In", 0.7545, 0.2629, 0.4689], ["Ga", 0.5032, 0.5164, 0.4558], ["In", 0.7486, 0.746, 0.4607], ["P", 0.1177, 0.3761, 0.4178], ["P", 0.3831, 0.1192, 0.4163], ["P", 0.1188, 0.8751, 0.4169], ["P", 0.3801, 0.6389, 0.4142], ["P", 0.6085, 0.3707, 0.4162], ["P", 0.873, 0.1447, 0.4096], ["P", 0.6184, 0.8669, 0.4106], ["P", 0.8858, 0.6293, 0.414], ["Ga", 0.0015, 0.2556, 0.3673], ["In", 0.2485, 0.998, 0.3677], ["Ga", 0.0047, 0.7527, 0.3684], ["In", 0.2495, 0.502, 0.3692], ["Ga", 0.4984, 0.2482, 0.3687], ["In", 0.7504, 0.0027, 0.3671], ["Ga", 0.4987, 0.7495, 0.3659], ["In", 0.7459, 0.4966, 0.369], ["P", 0.1144, 0.125, 0.3213], ["P", 0.3856, 0.375, 0.3213], ["P", 0.1144, 0.625, 0.3213], ["P", 0.3856, 0.875, 0.3213], ["P", 0.6144, 0.125, 0.3213], ["P", 0.8856, 0.375, 0.3213], ["P", 0.6144, 0.625, 0.3213], ["P", 0.8856, 0.875, 0.3213], ["Ga", 0.0, 0.0, 0.2754], ["In", 0.25, 0.25, 0.2754], ["Ga", 0.0, 0.5, 0.2754], ["In", 0.25, 0.75, 0.2754], ["Ga", 0.5, 0.0, 0.2754], ["In", 0.75, 0.25, 0.2754], ["Ga", 0.5, 0.5, 0.2754], ["In", 0.75, 0.75, 0.2754], ["P", 0.1144, 0.375, 0.2295], ["P", 0.3856, 0.125, 0.2295], ["P", 0.1144, 0.875, 0.2295], ["P", 0.3856, 0.625, 0.2295], ["P", 0.6144, 0.375, 0.2295], ["P", 0.8856, 0.125, 0.2295], ["P", 0.6144, 0.875, 0.2295], ["P", 0.8856, 0.625, 0.2295], ["Ga", 0.0, 0.25, 0.1836], ["In", 0.25, 0.0, 0.1836], ["Ga", 0.0, 0.75, 0.1836], ["In", 0.25, 0.5, 0.1836], ["Ga", 0.5, 0.25, 0.1836], ["In", 0.75, 0.0, 0.1836], ["Ga", 0.5, 0.75, 0.1836], ["In", 0.75, 0.5, 0.1836], ["P", 0.1144, 0.125, 0.1377], ["P", 0.3856, 0.375, 0.1377], ["P", 0.1144, 0.625, 0.1377], ["P", 0.3856, 0.875, 0.1377], ["P", 0.6144, 0.125, 0.1377], ["P", 0.8856, 0.375, 0.1377], ["P", 0.6144, 0.625, 0.1377], ["P", 0.8856, 0.875, 0.1377], ["Ga", 0.9985, 0.0016, 0.0924], ["In", 0.2522, 0.2512, 0.0903], ["Ga", 0.0044, 0.4979, 0.0924], ["In", 0.2583, 0.7456, 0.0926], ["Ga", 0.5029, 0.0022, 0.0892], ["In", 0.7466, 0.2468, 0.0887], ["Ga", 0.5069, 0.4972, 0.0904], ["In", 0.7536, 0.7457, 0.09], ["P", 0.1229, 0.386, 0.0446], ["P", 0.393, 0.1326, 0.0426], ["P", 0.126, 0.8811, 0.0511], ["P", 0.397, 0.6281, 0.0443], ["P", 0.6175, 0.3777, 0.0415], ["P", 0.8835, 0.1161, 0.0416], ["P", 0.6231, 0.8738, 0.04], ["P", 0.8966, 0.6197, 0.0451], ["Ga", 0.0043, 0.2547, 0.0036], ["In", 0.2411, 0.0164, 0.0031], ["Ga", 0.0304, 0.7432, 0.0077], ["In", 0.258, 0.5198, 0.9966], ["Ga", 0.4796, 0.2783, 0.9929], ["In", 0.791, 0.9512, 0.9926], ["Ga", 0.5318, 0.7257, 0.9968], ["In", 0.78, 0.4805, 0.9966], ["O", 0.2976, 0.5573, 0.9284], ["O", 0.7337, 0.1072, 0.8823], ["O", 0.5489, 0.4908, 0.5786], ["Hf", 0.5198, 0.6061, 0.6343], ["O", 0.9093, 0.5268, 0.8429], ["Ga", 0.9233, 0.4188, 0.5433], ["O", 0.1348, 0.7741, 0.6073], ["Hf", 0.9977, 0.8935, 0.5926], ["O", 0.1295, 0.7864, 0.7019], ["O", 0.7887, 0.4284, 0.5779], ["Hf", 0.4477, 0.9263, 0.7943], ["O", 0.0424, 0.0061, 0.7418], ["Hf", 0.6253, 0.7052, 0.8087], ["O", 0.8682, 0.9339, 0.4768], ["O", 0.5826, 0.2296, 0.9526], ["O", 0.4861, 0.2718, 0.5852], ["O", 0.5167, 0.8212, 0.8462], ["Ga", 0.0101, 0.1533, 0.5337], ["O", 0.552, 0.9924, 0.9087], ["O", 0.291, 0.7579, 0.881], ["O", 0.5193, 0.2253, 0.8536], ["O", 0.7983, 0.5198, 0.9271], ["O", 0.3092, 0.7789, 0.7847], ["O", 0.6447, 0.6146, 0.981], ["Hf", 0.9326, 0.4078, 0.904], ["Hf", 0.6802, 0.9207, 0.8685], ["Ga", 0.5862, 0.156, 0.9022], ["Ga", 0.803, 0.4266, 0.8112], ["Hf", 0.2719, 0.3902, 0.9077], ["Ga", 0.8432, 0.9195, 0.6798], ["O", 0.551, 0.6057, 0.6977], ["O", 0.6128, 0.9538, 0.5737], ["Hf", 0.5089, 0.4225, 0.8268], ["Hf", 0.726, 0.7953, 0.5859], ["O", 0.8795, 0.8262, 0.7253], ["O", 0.3519, 0.9242, 0.6009], ["O", 0.0897, 0.1237, 0.4812], ["Hf", 0.6589, 0.0529, 0.6296], ["Ga", 0.1279, 0.1404, 0.9205], ["O", 0.0369, 0.3037, 0.5532], ["O", 0.4202, 0.879, 0.4963], ["O", 0.0352, 0.0176, 0.8999], ["O", 0.2681, 0.2048, 0.904], ["O", 0.8661, 0.9413, 0.8526], ["O", 0.5319, 0.7324, 0.5743], ["O", 0.9498, 0.1091, 0.807], ["Hf", 0.3408, 0.172, 0.84], ["O", 0.1176, 0.1476, 0.9796], ["O", 0.018, 0.5978, 0.7587], ["O", 0.0649, 0.0241, 0.5621], ["Hf", 0.0052, 0.4338, 0.7263], ["Hf", 0.4091, 0.7059, 0.7219], ["O", 0.4015, 0.4707, 0.64], ["Ga", 0.9912, 0.7066, 0.7143], ["Hf", 0.8315, 0.5343, 0.6319], ["Ga", 0.6519, 0.3333, 0.5766], ["O", 0.5128, 0.0308, 0.743], ["O", 0.6253, 0.2987, 0.5177], ["O", 0.3483, 0.3749, 0.8499], ["O", 0.7776, 0.9038, 0.9271], ["Ga", 0.457, 0.9125, 0.5556], ["O", 0.1035, 0.4427, 0.9067], ["Hf", 0.9483, 0.869, 0.9079], ["Hf", 0.1173, 0.3599, 0.6149], ["O", 0.9915, 0.9518, 0.653], ["Ga", 0.8073, 0.1791, 0.7208], ["O", 0.2867, 0.0097, 0.7718], ["O", 0.5305, 0.785, 0.7618], ["O", 0.7669, 0.0683, 0.763], ["O", 0.8497, 0.1498, 0.5174], ["O", 0.1365, 0.6649, 0.9725], ["Hf", 0.6468, 0.6124, 0.9156], ["Hf", 0.2632, 0.8475, 0.6475], ["O", 0.305, 0.5715, 0.7246], ["O", 0.3695, 0.2405, 0.6776], ["O", 0.4145, 0.0787, 0.5516], ["O", 0.8714, 0.3951, 0.4857], ["O", 0.3329, 0.8778, 0.7087], ["O", 0.6521, 0.3354, 0.7988], ["Hf", 0.755, 0.9996, 0.521], ["O", 0.0368, 0.724, 0.8876], ["Hf", 0.3762, 0.4065, 0.5646], ["Ga", 0.5462, 0.6107, 0.5349], ["O", 0.9098, 0.3557, 0.9699], ["O", 0.94, 0.5818, 0.6812], ["Hf", 0.0305, 0.6437, 0.823], ["O", 0.7288, 0.4441, 0.6705], ["Hf", 0.0737, 0.1053, 0.6805], ["O", 0.1734, 0.1826, 0.8278], ["O", 0.2215, 0.5, 0.5769], ["O", 0.4212, 0.5229, 0.5107], ["Hf", 0.3664, 0.1322, 0.6137], ["Hf", 0.4072, 0.8837, 0.9048], ["Ga", 0.3225, 0.6717, 0.8305], ["O", 0.1887, 0.7176, 0.5211], ["O", 0.8324, 0.9552, 0.5779], ["O", 0.5949, 0.0166, 0.8195], ["O", 0.6626, 0.2498, 0.7232], ["O", 0.699, 0.6442, 0.6208], ["O", 0.2953, 0.9467, 0.946], ["O", 0.962, 0.2305, 0.7179], ["O", 0.8396, 0.4119, 0.7521], ["O", 0.497, 0.0695, 0.6516], ["Hf", 0.3636, 0.097, 0.7169], ["Hf", 0.6534, 0.4319, 0.7303], ["O", 0.996, 0.4954, 0.6006], ["Hf", 0.8836, 0.9387, 0.784], ["O", 0.3544, 0.3637, 0.9675], ["O", 0.7949, 0.0744, 0.675], ["O", 0.6246, 0.6082, 0.4831], ["O", 0.6813, 0.5462, 0.7882], ["Ga", 0.4989, 0.1947, 0.5242], ["O", 0.2379, 0.0406, 0.6578], ["O", 0.009, 0.5474, 0.5161], ["O", 0.0406, 0.2157, 0.635], ["O", 0.9988, 0.2353, 0.906], ["O", 0.7027, 0.1935, 0.5998], ["O", 0.7472, 0.8297, 0.7994], ["O", 0.3667, 0.9991, 0.8516], ["O", 0.4166, 0.2002, 0.7788], ["O", 0.6013, 0.0724, 0.4915], ["O", 0.5082, 0.7515, 0.9373], ["O", 0.0846, 0.3658, 0.7748], ["Hf", 0.1052, 0.6284, 0.5641], ["O", 0.9507, 0.8491, 0.9724], ["O", 0.8503, 0.3139, 0.854], ["O", 0.7045, 0.7267, 0.8723], ["O", 0.7192, 0.8753, 0.6458], ["O", 0.2649, 0.277, 0.5955], ["O", 0.1477, 0.4094, 0.6792], ["O", 0.1922, 0.1749, 0.7239], ["Hf", 0.0844, 0.1914, 0.7754], ["Ga", 0.1818, 0.6671, 0.9137], ["Hf", 0.1738, 0.8785, 0.756], ["O", 0.4577, 0.5944, 0.8148], ["Hf", 0.8984, 0.1371, 0.8666], ["O", 0.3627, 0.2925, 0.5101], ["O", 0.5787, 0.4873, 0.8794], ["O", 0.4799, 0.4098, 0.7404], ["O", 0.1855, 0.5883, 0.836], ["Hf", 0.5973, 0.1607, 0.7818], ["O", 0.9028, 0.7335, 0.585], ["Hf", 0.3415, 0.4148, 0.6968], ["O", 0.3893, 0.7202, 0.6529], ["O", 0.7168, 0.8137, 0.5207], ["O", 0.0383, 0.8169, 0.796]]}, "structure_after_r2scan": {"lattice_angstrom": [[11.355, 0.0, 0.0], [0.0, 11.355, 0.0], [0.0, 0.0, 30.927]], "sites_fractional": [["Ga", 0.987, 0.0069, 0.4504], ["In", 0.2302, 0.2201, 0.4641], ["Ga", 0.9769, 0.4863, 0.4578], ["In", 0.2727, 0.7682, 0.466], ["Ga", 0.4965, 0.9749, 0.4546], ["In", 0.75, 0.2541, 0.4695], ["Ga", 0.4998, 0.509, 0.4545], ["In", 0.7427, 0.7363, 0.4613], ["P", 0.1153, 0.37, 0.4178], ["P", 0.3804, 0.1159, 0.4156], ["P", 0.1161, 0.8698, 0.4168], ["P", 0.3802, 0.6342, 0.4128], ["P", 0.6071, 0.3642, 0.4162], ["P", 0.8728, 0.1397, 0.4107], ["P", 0.6179, 0.8619, 0.4105], ["P", 0.8836, 0.6259, 0.4138], ["Ga", 0.9991, 0.2522, 0.3672], ["In", 0.2454, 0.9946, 0.3675], ["Ga", 0.0019, 0.75, 0.3678], ["In", 0.2468, 0.498, 0.369], ["Ga", 0.4962, 0.2457, 0.368], ["In", 0.7489, 0.0003, 0.3672], ["Ga", 0.4977, 0.7476, 0.3651], ["In", 0.7435, 0.4937, 0.3691], ["P", 0.1144, 0.125, 0.3213], ["P", 0.3856, 0.375, 0.3213], ["P", 0.1144, 0.625, 0.3213], ["P", 0.3856, 0.875, 0.3213], ["P", 0.6144, 0.125, 0.3213], ["P", 0.8856, 0.375, 0.3213], ["P", 0.6144, 0.625, 0.3213], ["P", 0.8856, 0.875, 0.3213], ["Ga", 0.0, 0.0, 0.2754], ["In", 0.25, 0.25, 0.2754], ["Ga", 0.0, 0.5, 0.2754], ["In", 0.25, 0.75, 0.2754], ["Ga", 0.5, 0.0, 0.2754], ["In", 0.75, 0.25, 0.2754], ["Ga", 0.5, 0.5, 0.2754], ["In", 0.75, 0.75, 0.2754], ["P", 0.1144, 0.375, 0.2295], ["P", 0.3856, 0.125, 0.2295], ["P", 0.1144, 0.875, 0.2295], ["P", 0.3856, 0.625, 0.2295], ["P", 0.6144, 0.375, 0.2295], ["P", 0.8856, 0.125, 0.2295], ["P", 0.6144, 0.875, 0.2295], ["P", 0.8856, 0.625, 0.2295], ["Ga", 0.0, 0.25, 0.1836], ["In", 0.25, 0.0, 0.1836], ["Ga", 0.0, 0.75, 0.1836], ["In", 0.25, 0.5, 0.1836], ["Ga", 0.5, 0.25, 0.1836], ["In", 0.75, 0.0, 0.1836], ["Ga", 0.5, 0.75, 0.1836], ["In", 0.75, 0.5, 0.1836], ["P", 0.1144, 0.125, 0.1377], ["P", 0.3856, 0.375, 0.1377], ["P", 0.1144, 0.625, 0.1377], ["P", 0.3856, 0.875, 0.1377], ["P", 0.6144, 0.125, 0.1377], ["P", 0.8856, 0.375, 0.1377], ["P", 0.6144, 0.625, 0.1377], ["P", 0.8856, 0.875, 0.1377], ["Ga", 0.9968, 0.0022, 0.0922], ["In", 0.25, 0.2517, 0.0907], ["Ga", 0.0031, 0.4989, 0.0927], ["In", 0.2558, 0.7475, 0.0928], ["Ga", 0.5018, 0.0015, 0.0899], ["In", 0.7454, 0.247, 0.0887], ["Ga", 0.5055, 0.4983, 0.0911], ["In", 0.7512, 0.7476, 0.0898], ["P", 0.119, 0.3846, 0.0449], ["P", 0.3895, 0.1299, 0.0451], ["P", 0.1233, 0.8817, 0.051], ["P", 0.3945, 0.6283, 0.0454], ["P", 0.6164, 0.3803, 0.043], ["P", 0.877, 0.1125, 0.042], ["P", 0.6182, 0.875, 0.0406], ["P", 0.8952, 0.6214, 0.0461], ["Ga", 0.996, 0.2525, 0.0054], ["In", 0.241, 0.0154, 0.0032], ["Ga", 0.0256, 0.746, 0.0077], ["In", 0.2529, 0.5212, 0.9988], ["Ga", 0.4818, 0.2713, 0.9974], ["In", 0.7799, 0.9521, 0.9909], ["Ga", 0.529, 0.7245, 0.9978], ["In", 0.7786, 0.4831, 0.9979], ["O", 0.2881, 0.5497, 0.9315], ["O", 0.7256, 0.0999, 0.8848], ["O", 0.5426, 0.4764, 0.5777], ["Hf", 0.5059, 0.5938, 0.6335], ["O", 0.9014, 0.518, 0.8426], ["Ga", 0.9167, 0.4145, 0.5422], ["O", 0.118, 0.76, 0.6046], ["Hf", 0.9774, 0.879, 0.5937], ["O", 0.1229, 0.773, 0.7017], ["O", 0.783, 0.4266, 0.577], ["Hf", 0.4414, 0.9264, 0.795], ["O", 0.0368, 0.994, 0.7414], ["Hf", 0.6173, 0.6961, 0.8066], ["O", 0.8663, 0.9238, 0.4785], ["O", 0.5941, 0.1894, 0.9681], ["O", 0.4748, 0.2555, 0.5841], ["O", 0.5094, 0.8189, 0.845], ["Ga", 0.0007, 0.1418, 0.5349], ["O", 0.5439, 0.9804, 0.9093], ["O", 0.2875, 0.7437, 0.8802], ["O", 0.4932, 0.2376, 0.8811], ["O", 0.7981, 0.5214, 0.9285], ["O", 0.2976, 0.7605, 0.7832], ["O", 0.6476, 0.62, 0.9833], ["Hf", 0.924, 0.4016, 0.9051], ["Hf", 0.6701, 0.9147, 0.8666], ["Ga", 0.5862, 0.1414, 0.9134], ["Ga", 0.7962, 0.4176, 0.8102], ["Hf", 0.2617, 0.3796, 0.9148], ["Ga", 0.824, 0.9061, 0.6809], ["O", 0.5405, 0.6004, 0.6968], ["O", 0.5981, 0.947, 0.5731], ["Hf", 0.499, 0.3951, 0.8401], ["Hf", 0.702, 0.787, 0.5876], ["O", 0.8706, 0.8148, 0.7257], ["O", 0.3377, 0.9051, 0.5968], ["O", 0.0848, 0.1131, 0.4833], ["Hf", 0.6458, 0.0456, 0.6294], ["Ga", 0.1088, 0.1308, 0.9242], ["O", 0.0252, 0.2945, 0.5524], ["O", 0.4165, 0.871, 0.4934], ["O", 0.0218, 0.009, 0.9015], ["O", 0.249, 0.1952, 0.9093], ["O", 0.8565, 0.9342, 0.8524], ["O", 0.5176, 0.7203, 0.5729], ["O", 0.953, 0.0981, 0.8081], ["Hf", 0.3386, 0.1668, 0.8505], ["O", 0.1091, 0.1425, 0.9829], ["O", 0.0129, 0.5863, 0.7585], ["O", 0.0468, 0.009, 0.5635], ["Hf", 0.0007, 0.4224, 0.7257], ["Hf", 0.3965, 0.694, 0.7208], ["O", 0.3906, 0.4558, 0.6368], ["Ga", 0.9827, 0.6952, 0.7142], ["Hf", 0.829, 0.542, 0.6283], ["Ga", 0.6469, 0.3286, 0.577], ["O", 0.4918, 0.0485, 0.7437], ["O", 0.6211, 0.2879, 0.5188], ["O", 0.3283, 0.3737, 0.8569], ["O", 0.7645, 0.8894, 0.9263], ["Ga", 0.4449, 0.9034, 0.5526], ["O", 0.0925, 0.4354, 0.9111], ["Hf", 0.9366, 0.8591, 0.9078], ["Hf", 0.1073, 0.3484, 0.6129], ["O", 0.9737, 0.9377, 0.6536], ["Ga", 0.8058, 0.1702, 0.7206], ["O", 0.2814, 0.9967, 0.7692], ["O", 0.5157, 0.7798, 0.7614], ["O", 0.7652, 0.0631, 0.7642], ["O", 0.8405, 0.1391, 0.5191], ["O", 0.1319, 0.6669, 0.9732], ["Hf", 0.6436, 0.612, 0.9175], ["Hf", 0.2496, 0.832, 0.6436], ["O", 0.3043, 0.5516, 0.7237], ["O", 0.3521, 0.2193, 0.6714], ["O", 0.4024, 0.0675, 0.5481], ["O", 0.8662, 0.3892, 0.4848], ["O", 0.3236, 0.8709, 0.7046], ["O", 0.6451, 0.333, 0.8058], ["Hf", 0.7478, 0.9878, 0.5207], ["O", 0.0294, 0.7163, 0.8875], ["Hf", 0.37, 0.3919, 0.5621], ["Ga", 0.5389, 0.5975, 0.5343], ["O", 0.9022, 0.3535, 0.9718], ["O", 0.9351, 0.5725, 0.68], ["Hf", 0.0241, 0.6336, 0.823], ["O", 0.7274, 0.4475, 0.6684], ["Hf", 0.0613, 0.0913, 0.6786], ["O", 0.1814, 0.1731, 0.826], ["O", 0.2191, 0.486, 0.5751], ["O", 0.4165, 0.5097, 0.5091], ["Hf", 0.3528, 0.1228, 0.6095], ["Hf", 0.3997, 0.8718, 0.9047], ["Ga", 0.3189, 0.6534, 0.8298], ["O", 0.1982, 0.703, 0.5197], ["O", 0.8145, 0.9458, 0.58], ["O", 0.5837, 0.0231, 0.8193], ["O", 0.6672, 0.2488, 0.7242], ["O", 0.6793, 0.6352, 0.6211], ["O", 0.292, 0.9376, 0.9468], ["O", 0.9602, 0.2163, 0.7163], ["O", 0.8368, 0.3975, 0.7517], ["O", 0.4802, 0.0501, 0.6494], ["Hf", 0.3453, 0.0649, 0.7075], ["Hf", 0.6509, 0.4348, 0.7261], ["O", 0.9927, 0.4896, 0.5984], ["Hf", 0.8775, 0.9304, 0.7845], ["O", 0.3567, 0.3556, 0.9718], ["O", 0.7793, 0.0622, 0.6762], ["O", 0.6195, 0.5995, 0.4831], ["O", 0.6857, 0.5492, 0.7807], ["Ga", 0.4942, 0.1834, 0.5229], ["O", 0.2206, 0.0215, 0.6529], ["O", 0.0052, 0.5421, 0.5148], ["O", 0.0329, 0.2027, 0.633], ["O", 0.9826, 0.2258, 0.909], ["O", 0.691, 0.1919, 0.6038], ["O", 0.7329, 0.8303, 0.7988], ["O", 0.3576, 0.9898, 0.8518], ["O", 0.4384, 0.2297, 0.8003], ["O", 0.5968, 0.0639, 0.4912], ["O", 0.5022, 0.7438, 0.938], ["O", 0.0838, 0.35, 0.7723], ["Hf", 0.1108, 0.6151, 0.561], ["O", 0.94, 0.848, 0.9727], ["O", 0.847, 0.3053, 0.8535], ["O", 0.693, 0.7174, 0.8696], ["O", 0.6967, 0.8669, 0.6476], ["O", 0.2515, 0.2636, 0.5912], ["O", 0.1369, 0.3962, 0.6768], ["O", 0.1887, 0.1555, 0.7206], ["Hf", 0.0875, 0.1756, 0.7749], ["Ga", 0.1748, 0.6596, 0.9141], ["Hf", 0.1655, 0.8649, 0.7559], ["O", 0.4588, 0.5752, 0.8191], ["Hf", 0.889, 0.1311, 0.8664], ["O", 0.3587, 0.2802, 0.5082], ["O", 0.5724, 0.4778, 0.889], ["O", 0.483, 0.3842, 0.7261], ["O", 0.1773, 0.5775, 0.836], ["Hf", 0.5934, 0.1642, 0.7783], ["O", 0.8751, 0.7196, 0.5935], ["Hf", 0.3349, 0.3949, 0.6928], ["O", 0.3729, 0.7046, 0.6517], ["O", 0.7126, 0.8026, 0.5219], ["O", 0.0299, 0.8066, 0.7962]]}, "definitions": "The barrier for holes is the channel's valence edge less the insulator's, and that for electrons is the insulator's conduction edge less the channel's. By our own rule, the glass's valence edge passes over one filled level for every 20 anions, which in oxides usually puts it 0.2 to 0.7 eV under the highest, and with nitrogen can put it further. Its conduction edge passes over up to as many empty levels that are spread over fewer than ten atoms.", "run_times": ["r²SCAN and HSE06 on the channel's crystal in our DFT code (8 atoms): 85 s on 16 vCPUs (Intel Xeon).", "melt, quench and vibrations of the glass with PET-MAD, 6 runs (114 atoms): 1,248 to 3,515 s each on 4 vCPUs (AMD EPYC, Intel Xeon).", "r²SCAN relaxation of the glass in our DFT code, 6 runs (114 atoms): 141 to 385 s each on 16 vCPUs (AMD EPYC).", "levels of the glass in our DFT code, once with HSE06 and twice with dielectric-dependent PBE0, 6 runs (114 atoms): 635 to 1,113 s each on 16 vCPUs (AMD EPYC, Intel Xeon).", "melt and quench of the insulator on the channel with PET-MAD, 10 runs (234 atoms): 685 to 1,443 s each on 16 vCPUs (AMD EPYC, Intel Xeon).", "r²SCAN relaxation of the stack in our DFT code, 10 runs (234 atoms): 207 to 886 s each on 16 vCPUs (AMD EPYC, Intel Xeon)."]}